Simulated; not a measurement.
{"molecule": "Sn(OEt)", "what": "The cross section and rate for the ionisation of ethoxotin by electrons, with its polarisability, in the gas", "formula": "C2H5OSn", "ligands": {"OEt": "ethoxo"}, "about": "Each species is calculated as one molecule in vacuum, in its lowest form found. Molecules are chosen to fill series, and some have never been made.", "series": ["The ions of M(OEt), in the gas", "The ions of SnX, in the gas", "The ions of SnClₙ(OEt), in the gas"], "method": {"structure": "The lowest form found of the neutral, a doublet, from starts that the learned potential OrbMol-v2 proposed. It was relaxed in ωB97X-D3(BJ), in PySCF.", "cross_section": "The binary-encounter-Bethe (BEB) model of Kim and Rudd (Phys. Rev. A 50, 3954), a formula with no fitted constant, on the binding and kinetic energies of Hartree–Fock orbitals from PySCF 2.15.1. Those are in def2-TZVP. The level with the largest share (95%) of the orbital that ωB97X-D3(BJ)'s ion lacks is moved to ωB97M-V's vertical ionisation energy, as is any that lies above that, and the others keep Hartree–Fock's energies, which are often too deep. The rates depend strongly on those levels, so they're rougher than the peak. It's the total over all the ions that a collision gives, but leaves out excitation followed by autoionisation. Orbitals of like energies are listed together. Atoms beyond Ne have that basis uncontracted, and SBKJC core potentials, after Huo and Kim (Chem. Phys. Lett. 319, 576). Ionisation from those cores is left out.", "on_G₀W₀'s_levels": "The same sum, on ωB97X-D3(BJ)'s orbitals in that basis, with their binding energies from PySCF's G₀W₀ (density-fitted, by analytic continuation), and with no level moved. Each estimates a band of the photoelectron spectrum, without spin–orbit coupling, though beyond about 20 eV a real band often breaks up into satellites. Levels that DFT puts deeper than 40 eV only keep DFT's energies, and are marked so. A level's make-up is Löwdin's, in the free atoms' orbitals. Each spin has levels of its own, which only roughly stand for the ion's multiplets.", "dipole_and_polarisability": "ωB97M-V without its VV10 term, in PySCF, with all electrons in x2c-TZVPPall and diffuse functions. The polarisability is the electronic part alone, from the dipole in small static fields."}, "checks_against_measurements": ["On 13 measured peak cross sections of main-group molecules (etchants, CO2 and halides of Si, Ga, Ge and Sn), BEB on Hartree–Fock's levels is off by a mean of 1.54 Å² (20.6%), and it misses the limits that were set beforehand (20% in values, 50% in their differences, and 85% of those with the right sign). Its mean signed error is -9.8%, and its largest is 3.71 Å². Its differences between related molecules are 38% off, and 10 of the 11 that are clearly not zero have the right sign. On those 13, BEB on G₀W₀'s levels is off by 22.7%, and misses the limits too. On 7 more (alcohols, oxides of nitrogen and C2H2), which are too few to judge, the two are off by 12.5% and 20.6%, or 16.1% and 19.5% with a rough value for SiMe4.", "The rates, and the cross sections away from the peak, aren't checked.", "On 240 measured photoelectron bands up to 20 eV, of 50 small closed-shell molecules with no metal (matched in order), G₀W₀ is off by a mean of 0.24 eV (1.6%) and at most 1.0 eV, which passes the limit of 3% that was set beforehand. On 58 measured first bands of closed shells, many with heavy atoms, G₀W₀ is off by a mean of 0.15 eV (1.3%) and at most 0.5 eV, which passes the limit of 3% that was set beforehand. Radicals' aren't checked.", "On 16 measured polarisabilities (of hydrides, halides, three metallocenes and OsO4), ωB97M-V is off by a mean of 0.31 Å³ (3.6%), which passes the limit of 6% that was set beforehand, as do its trends. It had no case like this one, so this counts as unchecked."], "vertical_ionisation_energy_eV": {"ωB97M-V": 6.67, "PBE0-D3(BJ)": 6.7, "r²SCAN-D4": 6.74, "B2GP-PLYP-D3(BJ)": 6.61, "CCSD(T)": 6.67}, "Hartree–Fock_orbitals_[binding_eV,kinetic_eV,electrons]": [[6.9, 10.4, 1, "moved to the ionisation energy"], [10.4, 28.1, 1], [11.1, 38.6, 1], [11.4, 51.3, 2], [12.4, 33.6, 1], [13.0, 28.3, 1], [14.0, 33.9, 2], [14.6, 31.8, 2], [15.4, 37.7, 2], [16.9, 33.3, 2], [17.9, 31.6, 2], [22.4, 38.4, 2], [27.1, 39.4, 2], [35.3, 68.3, 2], [305.7, 436.0, 4], [558.5, 794.5, 2]], "BEB_cross_section_Å²": {"8 eV": 0.432, "10 eV": 1.02, "12 eV": 1.65, "15 eV": 2.9, "20 eV": 5.29, "30 eV": 8.53, "50 eV": 10.9, "70 eV": 11.2, "100 eV": 10.7, "200 eV": 8.34, "500 eV": 4.82, "1000 eV": 2.91}, "its_peak": {"eV": 67, "Å²": 11.3}, "BEB_rate_coefficient_for_Maxwellian_electrons_m³_per_s": {"kT = 2 eV": {"value": 1.2e-15, "with_the_methods'_highest_and_lowest_ionisation_energies": [1.1e-15, 1.2e-15]}, "kT = 3 eV": {"value": 5.4e-15, "with_the_methods'_highest_and_lowest_ionisation_energies": [5.2e-15, 5.5e-15]}, "kT = 5 eV": {"value": 2.3e-14, "with_the_methods'_highest_and_lowest_ionisation_energies": [2.3e-14, 2.4e-14]}, "kT = 10 eV": {"value": 9.4e-14, "with_the_methods'_highest_and_lowest_ionisation_energies": [9.3e-14, 9.5e-14]}}, "on_G₀W₀'s_levels": {"G₀W₀_levels_[binding_eV,kinetic_eV,electrons,make-up]": [[6.7, 11.4, 1, "94% Sn 5p"], [9.9, 42.1, 1, "51% O 2p"], [10.2, 45.4, 1, "55% O 2p"], [10.2, 52.9, 2, "66% O 2p"], [11.9, 28.8, 1, "37% Sn 5s"], [12.4, 29.3, 1, "29% Sn 5s, 26% C 2p"], [13.2, 34.6, 2, "45% C 2p, 34% H 1s"], [13.7, 31.7, 2, "47% C 2p, 24% H 1s"], [14.2, 34.2, 2, "54% C 2p"], [15.7, 31.6, 2, "52% C 2p, 22% H 1s"], [16.4, 31.0, 2, "34% C 2p, 30% O 2p"], [20.1, 39.5, 2, "31% C 2s, 30% H 1s"], [23.8, 40.8, 2, "50% C 2s, 26% H 1s"], [29.9, 68.1, 2, "63% O 2s"], [279.8, 435.5, 4, "99% C 1s", "DFT's"], [522.3, 793.9, 2, "100% O 1s", "DFT's"]], "BEB_cross_section_Å²": {"8 eV": 0.39, "10 eV": 0.955, "12 eV": 1.77, "15 eV": 3.28, "20 eV": 6.0, "30 eV": 9.57, "50 eV": 12.1, "70 eV": 12.4, "100 eV": 11.8, "200 eV": 9.13, "500 eV": 5.26, "1000 eV": 3.17}, "its_peak": {"eV": 66, "Å²": 12.4}, "BEB_rate_coefficient_for_Maxwellian_electrons_m³_per_s": {"kT = 2 eV": 1.2e-15, "kT = 3 eV": 5.7e-15, "kT = 5 eV": 2.6e-14, "kT = 10 eV": 1e-13}, "agreement": "Its first level, at 6.73 eV, is 2% above ωB97M-V's vertical ionisation energy without its spin–orbit shift. Its peak is 11% above that on Hartree–Fock's levels, and its rate at kT = 3 eV is 6% above theirs."}, "in_ωB97M-V": {"dipole_moment_D": 1.16, "mean_polarisability_Å³": 11.9}, "atoms_in_ωB97X-D3(BJ)_Å": "Sn 0.000 0.000 0.000; C 3.856 0.352 -0.429; C 2.642 1.102 -0.951; O 1.563 0.215 -1.179; H 4.135 -0.444 -1.124; H 3.636 -0.102 0.542; H 4.708 1.027 -0.308; H 2.884 1.591 -1.902; H 2.359 1.892 -0.239", "run_times": ["ωB97X-D3(BJ) relaxations of a neutral species, with its vibrations, and its single points in four functionals and with spin–orbit coupling, and its ions at that structure, its Hartree–Fock orbitals and its dipole in small fields, in PySCF (9 atoms): 518 s on 4 vCPUs (AMD EPYC).", "ωB97X-D3(BJ) single points of a neutral and its cation, with the neutral's Hartree–Fock orbitals and G0W0 levels, in PySCF (9 atoms): 66 s on 4 vCPUs (Intel Xeon)."]}